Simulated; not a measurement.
{"formula": "CsTl4Br5", "space_group": "Immm", "property": "refractive index and optical absorption", "method": {"name": "r²SCAN+rVV10 by independent particles, moved to HSE06's gap, without excitons, local fields, phonons or spin–orbit coupling", "program": "dft", "known_error": "In our tests on 54 crystals with direct gaps over 1.2 eV, it missed the refractive index measured below the gap by 3% on average, while Abbe numbers were about a quarter too high, and absorption near the edge was often only half the measured."}, "notes": ["If p, d or f levels of Tl form a band edge, spin–orbit coupling mixes them, which can brighten a weak or forbidden transition, though not one that parity forbids.", "The onsets share the error of HSE06's gap. In our tests on ten halides of Tl or Pb, HSE06 without spin–orbit coupling missed the measured gap by 0.3 eV on average, either way.", "In our tests on five halides of Tl or Pb, HSE06's gap with the coupling was 0.4 to 1.0 eV narrower than the measured one.", "Coordinates of k are in the reciprocal axes of the conventional cell.", "The remaining notes are on the crystal's structure and ground state.", "Without spin–orbit coupling, the gap in r²SCAN+rVV10 of a halide of Tl or Pb is typically about 10% too narrow.", "With spin–orbit coupling a gap in r²SCAN+rVV10 is usually too narrow, so it needn't be nearer the real one than the gap without."], "caution": "Some of these results are doubtful; see the notes after them.", "values": {"refractive_index_at_long_wavelengths": 2.06, "electronic_permittivity": 4.26, "refractive_index_at_589_nm": 2.16, "refractive_index_at_589_nm_by_polarisation": {"along a": 2.17, "along b": 2.16, "along c": 2.16}, "birefringence_at_long_wavelengths": 0.015, "birefringence_at_589_nm": 0.013, "abbe_number": 14, "onset_of_direct_absorption_at_1_per_μm_eV": 3.32, "onset_above_band_gap_eV": 0.09, "onset_of_direct_absorption_at_10_per_μm_eV": 3.96, "direct_absorption_at_589_nm_per_μm": 0, "efficiency_of_an_ideal_solar_cell_0.5_μm_thick_by_direct_absorption_percent": 2.1}, "structure": {"cell": {"a": 4.734, "b": 6.741, "c": 23.806}, "sites": [["Cs", "2a", 0, 0, 0], ["Tl", "4i", 0, 0, 0.206], ["Tl", "4i", 0, 0, 0.3989], ["Br", "2d", 0.5, 0, 0.5], ["Br", "4j", 0.5, 0, 0.1115], ["Br", "4j", 0.5, 0, 0.3045]], "relaxed_in": "r²SCAN+rVV10", "starting_structure": "a calculated one from the Alexandria database"}, "ground_state": {"method": "r²SCAN+rVV10", "program": "dft", "energy_above_hull_meV_per_atom": 44, "magnetic_order": "none"}, "notes_on_the_results": {"notes": ["Every transition is moved up by 0.45 eV, which makes the least direct gap 3.28 eV, as in HSE06. The band gap in HSE06 is 3.23 eV, and without phonons nothing is absorbed between the two.", "The transition across r²SCAN+rVV10's least direct gap, at a point near k = (0, 0.53, 0), is weak: its Kane energy 2|p|²/m is 0.87 eV, as a mean over polarisations (0.00 along a, 0.00 along b and 2.6 along c). The first transition at that point whose mean Kane energy is 1 eV or more lies 0.34 eV higher.", "The polarisations' onsets lie close together: their spread, from where one reaches 1 per μm to where all do, is 0.05 eV.", "Up to 10 eV, the mean ε₂, smoothed by 0.1 eV, has a peak of 7.8 at 5.4 eV.", "Spin–orbit coupling, which is left out, narrows the least direct gap by 0.26 eV, and may move the onsets by as much."]}, "run_times": {"this_property": ["HSE06 single point with band energies (10 atoms, 25 k-points, bands at 9 k-points): 17 s on 16 vCPUs (Intel Xeon).", "r²SCAN+rVV10 single point with independent-particle optics (10 atoms, 48 k-points, 24-point k-mesh for the optics, 113 bands, k·p interpolation between the k-points): 70 s on 4 vCPUs (Intel Xeon).", "r²SCAN+rVV10 single point with independent-particle optics (10 atoms, 48 k-points, 1 k-point for the optics, 26 empty bands): 38 s on 4 vCPUs (Intel Xeon).", "Together these used 12 vCPU-minutes."]}}